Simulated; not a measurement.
{"formula": "NaMgBr3", "space_group": "P-6c2", "property": "band gap", "method": {"name": "HSE06, without phonons or spin–orbit coupling, but for the values that name the coupling", "program": "dft"}, "notes": ["The change that spin–orbit coupling makes to the gap is from HSE06 made self-consistent with it."], "structure": {"cell": {"a": 6.811, "c": 6.675}, "sites": [["Na", "2a", 0, 0, 0], ["Mg", "2c", "1/3", "2/3", 0], ["Br", "6k", 0.0207, 0.3623, 0.25]], "relaxed_in": "r²SCAN+rVV10", "starting_structure": "a calculated one from the Alexandria database"}, "values": {"band_gap_eV": 5.43, "gap_type": "direct", "valence_top_at": "Γ", "conduction_bottom_at": "Γ", "least_direct_gap_eV": 5.43, "band_gap_with_spin_orbit_eV": 5.24, "least_direct_gap_with_spin_orbit_eV": 5.24}, "ground_state": {"method": "r²SCAN+rVV10", "program": "dft", "energy_above_hull_meV_per_atom": 60, "band_gap_eV": 4.92, "magnetic_order": "none"}, "notes_on_the_results": {"on_the_method": {"known_error": "In our tests on ten ionic halides to which it gave 4 to 6 eV, HSE06 was 1.1 to 2.6 eV narrower than the measured band gap."}}, "run_times": {"this_property": ["HSE06 single point with band energies (10 atoms, 3×3×3 k-mesh, bands at 4 k-points): 22 s on 16 vCPUs (Intel Xeon).", "r²SCAN+SOC single point with band energies (10 atoms, 3×3×3 k-mesh, with a search for the band edges over many further k-points): 7 s on 16 vCPUs (Intel Xeon).", "HSE06+SOC single point (10 atoms, 3×3×3 k-mesh): 1.9 min on 16 vCPUs (Intel Xeon).", "r²SCAN single point, 2 runs (10 atoms): 10 s (4×4×4 k-mesh) and 21 s (6×6×6 k-mesh) on 4 vCPUs (Intel Xeon).", "r²SCAN single point with band energies, 2 runs (10 atoms, 4×4×4 k-mesh): 10 s (bands at 6 k-points) and 25 s (bands at 29 k-points) on 4 vCPUs (Intel Xeon).", "Together these used 42 vCPU-minutes."]}}